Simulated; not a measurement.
{"formula": "Er2Mn2O7", "space_group": "Fd-3m", "property": "refractive index and optical absorption", "method": {"name": "r²SCAN+U by independent particles, moved to HSE06's gap, without excitons, local fields, phonons or spin–orbit coupling", "program": "our DFT code", "known_error": "We have no test on magnets or with 4f electrons held in the core, and in our tests on 54 other crystals with direct gaps over 1.2 eV, it missed the refractive index measured below the gap by 3% on average."}, "notes": ["In a magnet one shift for all transitions is crude, and those within an ion's own shell, which colour many such crystals, are missing. The 4f electrons of Er are held in the core, so every transition from or to them is missing, and the real crystal can absorb light below these onsets.", "The onsets share the error of HSE06's gap. In our tests on 44 magnetic insulators of 3d metals, HSE06 missed the measured gap, mostly an edge of absorption, by 0.7 eV on average, and was usually too wide.", "The remaining notes are on the crystal's structure and ground state.", "Er is calculated as trivalent, with its 4f electrons held in the core, so their moment and levels are left out. Its PAW file is pslibrary's, regenerated with an added f projector that was set by agreement with VASP.", "In our tests on oxides, the gap in r²SCAN with a U missed measured ones by 0.5 eV on average, and was about as often too wide as too narrow.", "r²SCAN+U can choose the wrong magnetic order, or give one to a crystal that really has none."], "caution": "Some of these results are doubtful; see the notes after them.", "structure": {"origin_choice": 2, "cell": {"a": 9.847}, "sites": [["Er", "16c", 0, 0, 0], ["Mn", "16d", 0.5, 0.5, 0.5], ["O", "8a", 0.125, 0.125, 0.125], ["O", "48f", 0.4202, 0.125, 0.125]], "relaxed_in": "r²SCAN+U (U = 1.7 eV on Mn)", "starting_structure": "a measured one from the Crystallography Open Database"}, "values": {"refractive_index_at_long_wavelengths": 2.41, "electronic_permittivity": 5.82, "refractive_index_at_589_nm": 2.59, "abbe_number": null, "onset_of_direct_absorption_at_1_per_μm_eV": 2.75, "onset_above_band_gap_eV": 0.06, "onset_of_direct_absorption_at_10_per_μm_eV": 3.27, "direct_absorption_at_589_nm_per_μm": 0, "efficiency_of_an_ideal_solar_cell_0.5_μm_thick_by_direct_absorption_percent": 7.6}, "ground_state": {"method": "r²SCAN+U", "program": "our DFT code", "energy_above_hull_meV_per_atom": 0, "magnetic_order_without_4f_moments": "ferromagnetic"}, "notes_on_the_results": {"notes": ["Every transition is moved up by 0.85 eV, which makes the least direct gap 2.69 eV, as in HSE06. That is also its band gap.", "The transition across r²SCAN+U's least direct gap, at Γ, is weak: its Kane energy 2|p|²/m is 0.41 eV, as a mean over polarisations. Several states lie at each end, and the Kane energy is summed over those at one end. The first transition at that point whose mean Kane energy is 1 eV or more lies 0.58 eV higher.", "Up to 10 eV, the mean ε₂, smoothed, has 5 peaks, of which the lowest in energy and the most prominent are 5.0 at 3.5 eV, 6.9 at 4.4 eV, 7.4 at 5.0 eV and 3.8 at 8.9 eV.", "The index rises by 0.1825 from 656 to 486 nm, for an Abbe number of 8.7, which doesn't count, since the crystal absorbs at or near those wavelengths.", "Sunlight (AM1.5G) offers 4.1 mA/cm² above the band gap of 2.69 eV, of which a film 500 nm thick on a mirror, with no reflection at its front, absorbs 3.5. With only the radiative loss of a perfect absorber with that gap, a film's efficiency would be 7.6%."]}, "run_times": {"this_property": ["Our DFT code, HSE06 single point with band energies (22 atoms, 3×3×3 k-mesh, bands at 3 k-points, spin-polarised): 2.2 min on 16 vCPUs (AMD EPYC).", "Our DFT code, r²SCAN+U single point with independent-particle optics, 2 runs (22 atoms, 6×6×6 k-mesh, spin-polarised): 57 s (1 k-point for the optics, 70 empty bands) and 12 min (97 empty bands) on 4 vCPUs (AMD EPYC).", "Together these used 89 vCPU-minutes."]}}